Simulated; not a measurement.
{"formula": "Ti5In", "space_group": "Cmmm", "property": "altermagnetism and spin splitting", "method": {"name": "r²SCAN", "program": "dft", "known_error": "Its classing of a given order agreed with a second analysis for all 137 antiferromagnets in our tests, so it is as sure as the calculated order and structure."}, "notes": ["The remaining notes are on the crystal's structure and ground state.", "r²SCAN can give a metal moments that are too large, or that the real one lacks, and can choose the wrong order."], "values": {"is_altermagnet": false, "largest_spin_moment_within_a_sphere_μB": 1.15}, "structure": {"cell": {"a": 4.113, "b": 12.72, "c": 4.132}, "sites": [["Ti", "2a", 0, 0, 0], ["Ti", "4i", 0, 0.3266, 0], ["Ti", "4j", 0, 0.1729, 0.5], ["In", "2c", 0.5, 0, 0.5]], "relaxed_in": "r²SCAN", "starting_structure": "a calculated one from the Alexandria database"}, "ground_state": {"method": "r²SCAN", "program": "dft", "energy_above_hull_meV_per_atom": 5, "magnetic_order": "antiferromagnetic"}, "notes_on_the_results": {"notes": ["In the calculated order, spins are parallel out to 4.11 Å, and opposed in all of the Ti1–Ti1 pairs at 4.13 Å and in all at 5.83 Å. An element's sites are numbered as they come in the structure. The real crystal's pattern can be another.", "It isn't an altermagnet, since a translation takes one spin's atoms to the other's, which makes the two spins' bands the same at every k-point. None of the orders that were searched is one."]}}